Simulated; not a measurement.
{"formula": "BaIrCuGa", "space_group": "R3m", "property": "relaxed structure and formation energy", "method": {"name": "r²SCAN", "program": "dft", "known_error": "On alloys and other crystals with few anions or none in our tests, it missed measured formation enthalpies by 0.05 eV per atom and volumes by 1.5% on average. Its competing phases and elements may have used any of our builds. Put on one zero, their energies agreed within 0.13 meV per atom in nine of ten, but about one magnetic run in fifty ended in another state."}, "notes": ["A learned potential took the relaxation's first steps, and DFT finished it. No distortion of lower symmetry was looked for, except any that an order of spins or orbitals brings, so the crystal may be unstable against one.", "The values with spin–orbit coupling rest on a further run, with no atom moved. All the others leave it out.", "The hull is built from a list of measured and predicted phases of these elements, in the same method. Most of those were relaxed by a learned potential and then loosely by DFT, which in a few left the potential's cell as it was.", "In our tests the cohesive energies of 22 transition metals missed by 0.4 eV per atom on average, and a compound carries its elements' errors in proportion.", "The states at the Fermi level are averaged over about 0.1 eV.", "The formation energy is relative to bcc Ba, fcc Ir, fcc Cu and α-Ga.", "Our list of phases has no other structure of this formula, so none was compared."], "values": {"formation_energy_eV_per_atom": -0.377, "energy_above_hull_meV_per_atom": 47, "cohesive_energy_eV_per_atom": 4.35, "band_gap_eV": 0.0, "states_at_fermi_level_per_eV_per_atom": 0.54, "unenhanced_sommerfeld_coefficient_mJ_per_K2_per_mol_of_atoms": 1.27, "density_g_per_cm3": 8.39, "volume_Å3_per_atom": 22.91, "magnetic_order": "none", "formation_energy_with_spin_orbit_eV_per_atom": -0.368, "band_gap_with_spin_orbit_eV": 0.0, "states_at_fermi_level_with_spin_orbit_per_eV_per_atom": 0.56, "dimensions_of_bonding": 3, "is_polar": true, "nearest_neighbours_Å": {"Ir–Ga": 2.52, "Cu–Ga": 2.56, "Ba–Cu": 3.06}, "neighbours": {"Ba": "4 Cu (1 at 3.06 and 3 at 3.56 Å), 4 Ir (1 at 3.19 and 3 at 3.48 Å) and 6 Ga (3 at 3.58 and 3 at 3.94 Å)", "Ir": "3 Ga at 2.52 Å, 3 Cu at 2.60 Å and 4 Ba (1 at 3.19 and 3 at 3.48 Å)", "Cu": "3 Ga at 2.56 Å, 3 Ir at 2.60 Å and 4 Ba (1 at 3.06 and 3 at 3.56 Å)", "Ga": "3 Ir at 2.52 Å, 3 Cu at 2.56 Å and 6 Ba (3 at 3.58 and 3 at 3.94 Å)"}, "lowest_mixture_of_other_formulas": [{"formula": "BaIr2Ga2", "space_group": "Fddd", "share_of_atoms": 0.449, "formation_energy_eV_per_atom": -0.648, "structure_is_from": "OQMD"}, {"formula": "Ba2IrGa", "space_group": "R3m", "share_of_atoms": 0.282, "formation_energy_eV_per_atom": -0.464, "structure_is_from": "OQMD"}, {"formula": "BaCu13", "space_group": "Fm-3c", "share_of_atoms": 0.269, "formation_energy_eV_per_atom": -0.011, "structure_is_from": "the Materials Project"}], "energy_above_that_mixture_meV_per_atom": 47}, "structure": {"cell": {"a": 4.351, "c": 16.766}, "sites": [["Ba", "3a", 0, 0, 0], ["Ir", "3a", 0, 0, 0.19], ["Cu", "3a", 0, 0, 0.8172], ["Ga", "3a", 0, 0, 0.5146]], "relaxed_in": "r²SCAN", "before_relaxation": {"source": "a calculated one from the Alexandria database", "space_group": "R3m", "cell": {"a": 4.384, "c": 16.983}, "sites": [["Ba", "3a", 0, 0, 0], ["Ir", "3a", 0, 0, 0.1924], ["Cu", "3a", 0, 0, 0.8149], ["Ga", "3a", 0, 0, 0.5152]]}}, "notes_on_the_results": {"notes": ["No lower state came from starting with parallel or opposed spins."]}, "run_times": {"relaxation_and_ground_state": ["The learned potential PET-MAD, first guess at the structure, which DFT may not use (4 atoms): 19 s on 4 vCPUs (AMD EPYC).", "r²SCAN single point, 8 runs: from 8 s (4 atoms, 320 k-points, light settings) to 36 s (8 atoms, 160 k-points, spin-polarised, light settings) on 4 vCPUs (AMD EPYC), summing to 2.0 min.", "r²SCAN single point (8 atoms, 256 k-points, spin-polarised, light settings): 13 s on 16 vCPUs (AMD EPYC).", "r²SCAN relaxation (4 atoms, 500 k-points, 6 steps): 21 s on 4 vCPUs (AMD EPYC).", "r²SCAN relaxation (4 atoms, 2,560 k-points, 6 steps): 29 s on 16 vCPUs (AMD EPYC).", "r²SCAN single point with band energies (4 atoms, 675 k-points, bands at 264 k-points): 28 s on 4 vCPUs (AMD EPYC).", "r²SCAN single point with density of states (4 atoms, 1,568 k-points): 27 s on 4 vCPUs (AMD EPYC).", "r²SCAN+SOC single point with density of states (4 atoms, 1,568 k-points): 23 s on 16 vCPUs (AMD EPYC).", "Together these used 32 vCPU-minutes."]}}